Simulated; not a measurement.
{"series": "Guests put into the same voids of amorphous Pd₈₀Si₂₀, in which only the guest changes", "guest": "Bi", "host": "amorphous Pd₈₀Si₂₀", "what": "One extra Bi atom, put in turn into each cell's roomiest void and the roomiest that lies 4.5 Å or more from that, and the lowest way that was found out of the place in which it comes to rest. That can be the site of a host atom, which it has pushed away. These are single hops, often uphill or with neighbours moving too, and not a path across the film.", "method": "Plane-wave PAW DFT in our DFT code, in neutral cells at the host's own lattice, with a Gaussian smearing of 0.1 eV and no vibrational terms. r²SCAN relaxed the atoms to about 0.025 eV/Å, and ran climbing-image elastic bands to 0.06, at the one k-point (¼, ¼, ¼) and without the program's default test that a top has only one unstable direction. Its energies are single points with a search for lower electronic states, on a shifted 2×2×2 mesh, with a smooth cutoff centred on 510 eV, and are extrapolated to no smearing. PBEsol and RPBE have the same structures, scaled to the host's volume in that functional, with no relaxation or search of their own, so a very low barrier can come out negative. They start from r²SCAN's state, or for a foreign guest from V to Ni afresh, with a moment on it.", "search": "The learned potential PET-MAD-S 1.6 let the guest fall, up to six times, to any lower state that it found within 2 Å or behind a barrier under 0.3 eV. It then pulled it in up to 16 directions until it rested in a well 2 Å or more away, and relaxed up to six of those paths. r²SCAN ran up to four of the lowest. From r²SCAN's start, another learned potential then made bands to up to 32 points around the guest, and r²SCAN ran up to three of the lowest. Where r²SCAN met a lower start, both searches proposed again from there, for up to six rounds in all. r²SCAN's lowest band from the last start that moves the guest 1.8 Å or more is given, with any that ends in a well preferred.", "definitions": "The solution energy is the cell's with the guest, less the host's and that of an atom of the guest's element. Where the host relaxed to a lower state once the guest was taken out, that state is the reference (host_settled_by_eV). The barrier is the path's top over its start, and the top over the element is the sum of those two. Any settling of the glass along the path counts in its top and end. An element's reference is its crystal, relaxed in each functional: rhombohedral Bi. A rate is (kT/h) exp(−barrier/kT), with that prefactor assumed, for a guest that is already at the start. It ignores the hop back, and so is no rate of diffusion. Neighbours lie within 0.45 Å of the sum of the two covalent radii. Charges and volumes are Bader's, and are null where the program warned of unstable basins at or beside the guest, and for Be, whose charges proved erratic. Moments are Hirshfeld's, and in a host that is otherwise no magnet a small one on the cell alone may be an artefact. atoms_near lists those within 3.6 Å of the guest, by their x, y and z from it in Å. band is at the one k-point, and gives each image's distance of the guest from its start in Å, and its energy in eV. Of the other bands, an unfinished one was usually stopped as too high, so its top is no saddle, and one to no well ends under 0.05 eV below its top. band's_warnings are the program's own codes. estimated_change_at_a_relaxed_volume_eV comes from the pressures and the bulk modulus, and isn't included in any value.", "lab_check": "This missed its check. In 16 scored cases in Pd–Cu–Si and Fe–Ni–B glasses, the main method's mean barrier was on average 58% from the measured activation energy of diffusion (as tabulated by Faupel et al., Rev. Mod. Phys., 2003), and too low in all, where our mark was 25%. So these single hops' barriers and rates shouldn't be taken for those of long-range diffusion. Changes between guests in one glass were off by a mean of 0.84 eV, or 95% of their measured size, and 29 of the 45 over 0.3 eV had the right sign. No solution energy was checked.", "known_errors": "Sites differ, so in nitrides and carbides a case's mean solution energy has a standard error of about 0.24 eV (34% of its typical size), and its mean barrier one of 0.23 eV (18%). In other hosts those are 0.16 eV (26%) and 0.18 eV (16%). A missed path leaves a barrier too high, and a missed site leaves a solution energy too high and usually its barrier too low. A settling of the glass that no run exposed counts as binding, and leaves a solution energy too low. The later rounds of the search lowered the first round's top by over 0.1 eV in 161 of 791 voids. In 5% of hops the motion across the top is chiefly the host's, so the barrier of the guest's own step may differ. In 15 cases, a search twice as hard from another seed moved 90 solution energies by a mean of 0.24 eV (31% of their mean size): 22 down and 14 up by over 0.1 eV, and at worst by 2.0. It moved 88 barriers by a mean of 0.29 eV (22% of their mean size): 22 down and 24 up by over 0.1 eV, and at worst by 2.5. It moved those 15 cases' mean barriers by a mean of 0.16 eV (12% of their mean size). Going from the one k-point to the mesh moved 1309 barriers of voids and vacancies by a mean of 0.05 eV (5% of their mean size), and a 3×3×3 mesh then moved 16 voids' barriers by a mean of 0.02 eV (1% of their mean size). VASP's r²SCAN, on the same structures, differed from 23 barriers by a mean of 0.005 eV (0.5% of their mean size). The test of a top's order left 13 voids' barriers unchanged, 12 of them in metallic glasses. Three more, in trial cells of nitrides, gave no comparison, as the repeat found a lower start. No larger cell was tried.", "the_host": {"cells": "3 periodic cells with no surface, chosen from four or five for a low energy and no strong Bragg peak, though so small a cell can be partly ordered or demixed. Learned potentials quenched them from the melt (NEP89, under 1 GPa, at about 2 and 8 K/ps). The learned PET-MAD-S 1.6 annealed each briefly and kept whichever of 490 or more local disturbances, swaps of unlike atoms among them, lowered it, and r²SCAN relaxed it to about zero stress. Such a glass can still settle further, and a deposited film can be more porous, less pure or crystalline.", "atoms_in_a_cell": {"Pd": 80, "Si": 20}, "in_r²SCAN_without_spin": {"density_g_cm3": 10.2, "one_cell's_rough_bulk_modulus_GPa": 170, "states_at_the_Fermi_level_per_eV_and_atom": 0.42, "mean_Bader_charges_e": {"Pd": -0.27, "Si": 1.08}}}, "over_the_voids": {"solution_energy_eV": {"count": 6, "mean": {"r²SCAN": 0.24, "PBEsol": 0.1, "RPBE": 0.12}, "r²SCAN's_range": [-0.19, 0.71], "r²SCAN's_standard_error": 0.15, "methods'_agreement_beyond_0.05_eV": {"on_each_member's_sign": {"agree": 4, "disagree": 1, "too_close_to_tell": 1}, "on_each_pair's_order": {"agree": 12, "disagree": 2, "too_close_to_tell": 1}}}, "barrier_eV": {"count": 6, "mean": {"r²SCAN": 0.86, "PBEsol": 0.89, "RPBE": 0.81}, "r²SCAN's_range": [1.45], "r²SCAN's_standard_error": 0.15, "methods'_agreement_beyond_0.05_eV": {"on_each_member's_sign": {"agree": 6, "disagree": 0}, "on_each_pair's_order": {"agree": 12, "disagree": 2, "too_close_to_tell": 1}}}, "top_over_the_element_eV": {"count": 6, "mean": {"r²SCAN": 1.1, "PBEsol": 1.0, "RPBE": 0.93}, "r²SCAN's_range": [0.71, 1.63], "r²SCAN's_standard_error": 0.14, "methods'_agreement_beyond_0.05_eV": {"on_each_member's_sign": {"agree": 6, "disagree": 0}, "on_each_pair's_order": {"agree": 11, "disagree": 1, "too_close_to_tell": 3}}}}, "voids": [{"cell": 1, "took_the_site_of_a_host_atom": "Pd", "solution_energy_eV": {"r²SCAN": 0.71, "PBEsol": 0.51, "RPBE": 0.53}, "barrier_eV": {"r²SCAN": 0.92, "PBEsol": 0.94, "RPBE": 0.96}, "top_over_the_element_eV": {"r²SCAN": 1.63, "PBEsol": 1.45, "RPBE": 1.5}, "end_over_start_eV": {"r²SCAN": 0.78, "PBEsol": 0.89, "RPBE": 0.81}, "log10_of_the_hop's_rate_per_s": {"100 °C": {"r²SCAN": 0.5, "PBEsol": 0.2, "RPBE": -0.1, "spread": 0.6}, "400 °C": {"r²SCAN": 6.3, "PBEsol": 6.1, "RPBE": 5.9, "spread": 0.4}}, "in_r²SCAN": {"start's_distance_from_the_void_Å": 5.0, "at_the_start": {"neighbours": {"Pd": {"count": 9, "shortest_Å": 2.66, "mean_Å": 2.82}}, "charge_e": 0.66, "volume_Å³": 19.9, "moment_μB": 0.0, "atoms_near": "Pd 1.94 0.05 -1.82; Pd -1.13 1.67 -1.79; Pd -0.09 -1.07 2.55; Pd -2.50 -0.67 0.98; Pd 1.83 -1.96 0.79; Pd -1.68 -0.96 -2.09; Pd 1.32 2.54 -0.44; Pd -0.54 -2.87 -0.11; Pd -1.43 1.69 2.00; Pd 0.62 -2.53 -2.37; Si 0.40 3.10 1.74"}, "host_atoms_displaced_over_1_Å_at_the_start": {"Pd": 8, "Si": 2}, "rise_in_the_cell's_pressure_on_insertion_GPa": 3.56, "estimated_change_at_a_relaxed_volume_eV": {"barrier": -0.03}, "at_the_top": {"neighbours": {"Pd": {"count": 10, "shortest_Å": 2.66, "mean_Å": 2.87}}, "charge_e": 0.63, "volume_Å³": 19.6, "moment_μB": 0.0, "atoms_near": "Pd 0.37 -0.50 -2.58; Pd 2.30 -0.82 1.17; Pd -2.61 -0.62 -0.60; Pd 0.53 1.09 2.53; Pd -2.08 1.68 0.88; Pd -0.89 -2.70 0.09; Pd -1.28 1.83 -1.77; Pd 0.42 2.90 0.48; Pd 1.56 -2.47 -0.91; Pd 2.88 0.02 -1.53; Pd 1.59 2.32 -1.82; Si -1.69 0.60 2.91; Pd 0.44 -2.28 2.61"}, "moving_most_across_the_top": "Si, 3.4 Å from the guest", "at_the_end": {"neighbours": {"Pd": {"count": 9, "shortest_Å": 2.66, "mean_Å": 2.88}}, "charge_e": 0.61, "volume_Å³": 20.7, "moment_μB": 0.0}, "jump_Å": 2.35, "neighbours_left_behind": 4, "other_atoms_that_moved_over_1_Å": ["Pd 2.7", "Pd 2.3", "Si 2.1", "Pd 2.1", "Si 1.8", "Pd 1.5", "Pd 1.3"], "band": [[0.0, 0.0], [0.4, 0.18], [0.8, 0.37], [1.0, 0.56], [1.3, 0.76], [1.5, 0.71], [1.7, 0.9], [1.9, 0.98], [2.0], [2.0], [2.4, 1.08]], "other_bands'_tops_eV": ["1.54", "1.95", "1.61 (unfinished)", "1.78 (unfinished)", "2.94 (unfinished)"], "moved_with_spin": false, "rise_in_the_cell's_pressure_from_start_to_top_GPa": 0.13}}, {"cell": 1, "solution_energy_eV": {"r²SCAN": -0.19, "RPBE": -0.27}, "barrier_eV": {"r²SCAN": 1.45, "PBEsol": 1.61, "RPBE": 1.28}, "top_over_the_element_eV": {"r²SCAN": 1.26, "PBEsol": 1.26, "RPBE": 1.0}, "end_over_start_eV": {"r²SCAN": 1.16, "PBEsol": 1.17, "RPBE": 1.05}, "log10_of_the_hop's_rate_per_s": {"100 °C": {"r²SCAN": -6.6, "PBEsol": -8.8, "RPBE": -4.4, "spread": 4.4}, "400 °C": {"r²SCAN": 2.3, "PBEsol": 1.1, "RPBE": 3.6, "spread": 2.5}}, "in_r²SCAN": {"start's_distance_from_the_void_Å": 2.0, "at_the_start": {"neighbours": {"Pd": {"count": 11, "shortest_Å": 2.65, "mean_Å": 2.88}}, "charge_e": 0.63, "volume_Å³": 19.2, "moment_μB": 0.0, "atoms_near": "Pd -0.38 1.76 -1.94; Pd -0.82 -2.42 0.89; Pd 1.49 2.32 0.02; Pd -2.38 -0.88 -1.10; Pd -0.35 -0.30 2.75; Pd 1.93 -1.62 1.22; Pd 2.06 0.06 -1.99; Pd -0.64 2.29 1.85; Pd -2.62 1.67 -0.01; Pd -0.26 -0.95 -2.95; Pd 0.97 -2.68 -1.34"}, "host_atoms_displaced_over_1_Å_at_the_start": {"Pd": 16, "Si": 6}, "rise_in_the_cell's_pressure_on_insertion_GPa": 3.19, "estimated_change_at_a_relaxed_volume_eV": {"solution_energy": -0.28, "barrier": -0.15}, "at_the_top": {"neighbours": {"Pd": {"count": 11, "shortest_Å": 2.62, "mean_Å": 2.93}}, "charge_e": 0.65, "volume_Å³": 19.7, "moment_μB": 0.0, "atoms_near": "Pd -1.84 0.45 -1.81; Pd 2.25 -1.10 1.01; Pd 0.45 1.11 2.53; Pd 2.43 1.38 0.48; Pd -2.32 0.80 1.62; Pd -2.39 -1.69 0.35; Pd -0.76 -2.01 -2.03; Pd 1.97 -1.42 -1.73; Pd 0.56 2.40 -1.68; Pd -0.83 -1.36 2.75; Pd -1.67 2.79 -0.28; Pd 0.60 0.23 -3.29; Si 1.61 -3.15 0.33"}, "moving_most_across_the_top": "Pd, 2.7 Å from the guest", "at_the_end": {"neighbours": {"Pd": {"count": 10, "shortest_Å": 2.69, "mean_Å": 2.92}, "Si": {"count": 1, "shortest_Å": 3.0, "mean_Å": 3.0}}, "charge_e": 0.64, "volume_Å³": 19.8, "moment_μB": 0.0}, "jump_Å": 2.16, "neighbours_left_behind": 6, "other_atoms_that_moved_over_1_Å": ["Pd 3.0", "Pd 2.1"], "band": [[0.0, 0.0], [0.2, 0.11], [0.3, 0.25], [0.4, 0.34], [0.5, 0.6], [0.8, 0.84], [1.2, 1.19], [1.6, 1.34], [1.9, 1.23], [2.1, 1.06], [2.2, 0.99]], "other_bands'_tops_eV": ["3.92", "1.63 (unfinished)", "1.92 (unfinished)", "3.02 (unfinished)"], "moved_with_spin": false, "rise_in_the_cell's_pressure_from_start_to_top_GPa": 0.77}}, {"cell": 2, "took_the_site_of_a_host_atom": "Pd", "solution_energy_eV": {"r²SCAN": 0.36, "PBEsol": 0.41, "RPBE": 0.24}, "barrier_eV": {"PBEsol": 0.28}, "top_over_the_element_eV": {"r²SCAN": 0.71, "PBEsol": 0.69, "RPBE": 0.59}, "end_over_start_eV": {"r²SCAN": -0.17, "PBEsol": -0.33, "RPBE": -0.1}, "log10_of_the_hop's_rate_per_s": {"100 °C": {"r²SCAN": 8.2, "PBEsol": 9.1, "RPBE": 8.2, "spread": 0.9}, "400 °C": {"r²SCAN": 10.5, "PBEsol": 11.0, "RPBE": 10.5, "spread": 0.5}}, "in_r²SCAN": {"start's_distance_from_the_void_Å": 2.3, "at_the_start": {"neighbours": {"Pd": {"count": 10, "shortest_Å": 2.65, "mean_Å": 2.86}}, "charge_e": 0.69, "volume_Å³": 18.7, "moment_μB": 0.0, "atoms_near": "Pd 1.40 -0.18 2.24; Pd -1.88 1.96 0.40; Pd 2.13 1.77 0.32; Pd 1.07 0.91 -2.42; Pd 0.15 -1.96 -2.02; Pd -2.69 -0.80 0.50; Pd -0.59 -2.77 0.45; Pd -1.92 -0.01 -2.13; Pd 2.27 -1.83 -0.20; Pd 0.13 2.59 2.04; Si -1.23 2.28 -2.24; Pd 0.41 3.27 -0.92; Si -2.40 0.65 2.39; Pd -1.40 -1.45 2.93"}, "host_atoms_displaced_over_1_Å_at_the_start": {"Pd": 15, "Si": 4}, "rise_in_the_cell's_pressure_on_insertion_GPa": 3.93, "estimated_change_at_a_relaxed_volume_eV": {"solution_energy": -0.42, "barrier": -0.01}, "at_the_top": {"neighbours": {"Pd": {"count": 9, "shortest_Å": 2.66, "mean_Å": 2.87}}, "charge_e": 0.66, "volume_Å³": 19.6, "moment_μB": 0.0}, "moving_most_across_the_top": "Pd, 2.7 Å from the guest", "at_the_end": {"neighbours": {"Pd": {"count": 9, "shortest_Å": 2.65, "mean_Å": 2.89}}, "charge_e": 0.61, "volume_Å³": 20.2, "moment_μB": 0.0}, "jump_Å": 2.33, "neighbours_left_behind": 4, "other_atoms_that_moved_over_1_Å": ["Pd 2.1", "Pd 2.1", "Pd 1.8", "Pd 1.4", "Si 1.3", "Pd 1.1", "Pd 1.1"], "band": [[0.0, 0.0], [0.1, 0.04], [0.2, 0.27], [0.5, 0.33], [1.1, 0.44], [2.0, 0.13], [2.3, -0.11]], "other_bands'_tops_eV": ["0.52", "0.53", "0.66 (unfinished)", "2.10 (unfinished)"], "moved_with_spin": false, "rise_in_the_cell's_pressure_from_start_to_top_GPa": 0.05}}, {"cell": 2, "solution_energy_eV": {"r²SCAN": -0.17, "PBEsol": 0.02, "RPBE": -0.27}, "barrier_eV": {"r²SCAN": 0.96, "PBEsol": 0.82, "RPBE": 0.85}, "top_over_the_element_eV": {"r²SCAN": 0.79, "PBEsol": 0.84, "RPBE": 0.58}, "end_over_start_eV": {"r²SCAN": 0.16, "PBEsol": 0.02, "RPBE": 0.16}, "log10_of_the_hop's_rate_per_s": {"100 °C": {"r²SCAN": -0.1, "PBEsol": 1.8, "RPBE": 1.4, "spread": 1.9}, "400 °C": {"r²SCAN": 6.0, "PBEsol": 7.0, "RPBE": 6.8, "spread": 1.0}}, "in_r²SCAN": {"start's_distance_from_the_void_Å": 1.3, "at_the_start": {"neighbours": {"Pd": {"count": 8, "shortest_Å": 2.68, "mean_Å": 2.82}}, "charge_e": 0.63, "volume_Å³": 20.2, "moment_μB": 0.0, "atoms_near": "Pd 2.11 -1.46 -0.75; Pd 0.60 2.61 -0.24; Pd -2.02 1.13 1.42; Pd 0.51 0.42 -2.67; Pd -1.92 -1.96 0.14; Pd -1.83 1.80 -1.43; Pd 0.76 -2.51 1.43; Pd 2.63 -0.24 1.54; Pd -2.21 -0.77 -2.35; Si 0.98 -0.81 3.11; Pd -1.30 -1.29 2.88; Pd -0.07 -2.95 -1.76"}, "host_atoms_displaced_over_1_Å_at_the_start": {"Pd": 12, "Si": 4}, "rise_in_the_cell's_pressure_on_insertion_GPa": 4.06, "estimated_change_at_a_relaxed_volume_eV": {"solution_energy": -0.45, "barrier": 0.04}, "at_the_top": {"neighbours": {"Pd": {"count": 10, "shortest_Å": 2.62, "mean_Å": 2.89}}, "charge_e": 0.65, "volume_Å³": 19.2, "moment_μB": 0.0}, "moving_most_across_the_top": "Pd, 2.6 Å from the guest", "at_the_end": {"neighbours": {"Pd": {"count": 10, "shortest_Å": 2.65, "mean_Å": 2.89}}, "charge_e": 0.64, "volume_Å³": 19.6, "moment_μB": 0.0}, "jump_Å": 2.02, "neighbours_left_behind": 3, "other_atoms_that_moved_over_1_Å": ["Pd 2.5", "Pd 2.3", "Pd 1.6", "Pd 1.5", "Pd 1.4", "Pd 1.3", "Pd 1.3", "Si 1.2", "Pd 1.2", "Pd 1.2", "Pd 1.2", "Pd 1.1", "Pd 1.1", "Pd 1.1", "Si 1.0", "Si 1.0", "Pd 1.0"], "band": [[0.0, 0.0], [0.3, 0.2], [0.5, 0.39], [1.1, 0.34], [1.3, 0.4], [1.5, 0.54], [1.8], [1.9, 0.78], [1.9, 0.66], [1.9, 0.45], [2.0, 0.07]], "other_bands'_tops_eV": ["1.15", "2.32", "1.66 (unfinished)"], "moved_with_spin": false, "rise_in_the_cell's_pressure_from_start_to_top_GPa": -0.18}}, {"cell": 3, "took_the_site_of_a_host_atom": "Pd", "solution_energy_eV": {"r²SCAN": 0.28, "PBEsol": -0.1, "RPBE": 0.18}, "barrier_eV": {"r²SCAN": 0.9, "PBEsol": 1.11, "RPBE": 0.82}, "top_over_the_element_eV": {"PBEsol": 1.01, "RPBE": 1.0}, "end_over_start_eV": {"r²SCAN": 0.36, "PBEsol": 0.46}, "log10_of_the_hop's_rate_per_s": {"100 °C": {"r²SCAN": 0.8, "PBEsol": -2.2, "RPBE": 1.8, "spread": 4.0}, "400 °C": {"r²SCAN": 6.4, "PBEsol": 4.8, "RPBE": 7.0, "spread": 2.2}}, "in_r²SCAN": {"start's_distance_from_the_void_Å": 1.9, "at_the_start": {"neighbours": {"Pd": {"count": 10, "shortest_Å": 2.67, "mean_Å": 2.87}}, "charge_e": 0.72, "volume_Å³": 18.8, "moment_μB": 0.0, "atoms_near": "Pd 1.62 -1.09 1.82; Pd -1.06 1.86 1.63; Pd -1.36 -0.30 -2.32; Pd -0.92 -2.46 0.83; Pd 2.72 0.05 -0.55; Pd 1.22 2.45 -0.58; Pd 1.11 -2.42 -1.15; Pd -1.76 2.26 -0.95; Pd -2.73 -0.36 1.37; Si -2.59 -1.66 -0.66; Pd -0.69 -0.36 3.20; Si -0.36 1.96 -2.82"}, "host_atoms_displaced_over_1_Å_at_the_start": {"Pd": 6, "Si": 3}, "rise_in_the_cell's_pressure_on_insertion_GPa": 2.76, "estimated_change_at_a_relaxed_volume_eV": {"solution_energy": -0.22, "barrier": -0.19}, "at_the_top": {"neighbours": {"Pd": {"count": 9, "shortest_Å": 2.66, "mean_Å": 2.91}}, "charge_e": 0.63, "volume_Å³": 21.3, "moment_μB": 0.0, "atoms_near": "Pd 0.83 1.17 2.24; Pd -1.54 -2.19 -0.23; Pd -1.34 2.21 0.99; Pd 2.31 0.96 -1.21; Pd 0.63 -1.84 -2.04; Pd -1.13 0.41 -2.60; Pd -2.94 0.06 0.53; Pd 1.08 -3.08 0.26; Pd -0.76 -2.12 2.41; Si -2.94 -1.04 -1.69"}, "moving_most_across_the_top": "the guest", "at_the_end": {"neighbours": {"Pd": {"count": 9, "shortest_Å": 2.73, "mean_Å": 2.91}}, "charge_e": 0.65, "volume_Å³": 20.4, "moment_μB": 0.0}, "jump_Å": 2.15, "neighbours_left_behind": 4, "other_atoms_that_moved_over_1_Å": ["Pd 2.9", "Si 2.6", "Pd 1.7", "Pd 1.1"], "band": [[0.0, 0.0], [0.0, -0.01], [0.1, 0.04], [0.2, 0.17], [0.4, 0.54], [0.7, 0.87], [1.2, 0.99], [1.6, 0.89], [1.8, 0.7], [2.0, 0.5], [2.1, 0.47]], "band's_warnings": ["neb_end_point"], "other_bands'_tops_eV": ["0.99", "1.38", "1.55 (unfinished)", "1.75 (unfinished)"], "moved_with_spin": false, "rise_in_the_cell's_pressure_from_start_to_top_GPa": 1.05}}, {"cell": 3, "took_the_site_of_a_host_atom": "Pd", "solution_energy_eV": {"r²SCAN": 0.46, "PBEsol": 0.12, "RPBE": 0.32}, "barrier_eV": {"r²SCAN": 0.56, "PBEsol": 0.6, "RPBE": 0.6}, "top_over_the_element_eV": {"r²SCAN": 1.02, "PBEsol": 0.73, "RPBE": 0.92}, "end_over_start_eV": {"r²SCAN": 0.51, "PBEsol": 0.46, "RPBE": 0.55}, "log10_of_the_hop's_rate_per_s": {"100 °C": {"r²SCAN": 5.3, "PBEsol": 4.7, "RPBE": 4.7, "spread": 0.6}, "400 °C": {"r²SCAN": 9.0, "PBEsol": 8.6, "RPBE": 8.6, "spread": 0.4}}, "in_r²SCAN": {"start's_distance_from_the_void_Å": 2.9, "at_the_start": {"neighbours": {"Pd": {"count": 9, "shortest_Å": 2.59, "mean_Å": 2.79}}, "charge_e": 0.66, "volume_Å³": 18.8, "moment_μB": 0.0, "atoms_near": "Pd -1.48 2.07 -0.49; Pd 1.44 -0.42 2.16; Pd -0.51 -2.32 1.25; Pd 0.50 -1.37 -2.32; Pd 1.56 1.35 -1.80; Pd 2.44 -1.48 -0.35; Pd -2.73 -0.70 0.65; Pd 0.13 2.31 1.88; Pd -2.14 -0.25 -2.11; Pd 2.63 1.98 0.69; Pd -1.62 0.40 2.97"}, "host_atoms_displaced_over_1_Å_at_the_start": {"Pd": 15, "Si": 5}, "rise_in_the_cell's_pressure_on_insertion_GPa": 2.75, "estimated_change_at_a_relaxed_volume_eV": {"solution_energy": -0.22, "barrier": -0.04}, "at_the_top": {"neighbours": {"Pd": {"count": 10, "shortest_Å": 2.66, "mean_Å": 2.87}}, "charge_e": 0.58, "volume_Å³": 19.7, "moment_μB": 0.0, "atoms_near": "Pd -1.99 -0.64 1.64; Pd 2.33 1.03 -0.90; Pd 0.93 1.92 1.67; Pd -2.27 1.60 -0.09; Pd 1.40 -2.35 -0.57; Pd -2.27 -0.86 -1.54; Pd 0.17 0.85 -2.76; Pd 1.21 -1.71 2.12; Pd -1.16 -2.83 0.12; Pd 0.36 2.99 -1.08"}, "moving_most_across_the_top": "Pd, 2.8 Å from the guest", "at_the_end": {"neighbours": {"Pd": {"count": 10, "shortest_Å": 2.7, "mean_Å": 2.89}}, "charge_e": 0.61, "volume_Å³": 19.7, "moment_μB": 0.0}, "jump_Å": 2.46, "neighbours_left_behind": 4, "other_atoms_that_moved_over_1_Å": ["Pd 1.8", "Pd 1.6", "Pd 1.4", "Si 1.3", "Pd 1.2", "Si 1.1"], "band": [[0.0, 0.0], [0.3, 0.12], [0.7, 0.14], [0.8, 0.13], [1.0, 0.08], [1.6, 0.1], [1.8, 0.07], [2.0, 0.25], [2.2], [2.4, 0.29], [2.5, 0.24]], "band's_warnings": ["neb_end_point"], "other_bands'_tops_eV": ["1.36", "1.58", "2.24 (unfinished)"], "moved_with_spin": false, "rise_in_the_cell's_pressure_from_start_to_top_GPa": 0.22}}], "run_times": ["a search for paths on the learned potential PET-MAD-S 1.6 (101 atoms): 5,818 s on 16 vCPUs (AMD EPYC).", "r²SCAN relaxations and elastic bands in our DFT code, for a guest in a void, 18 runs (101 atoms): 34 to 123 s each on one H100.", "searches for saddles and their ends with a learned potential, and not DFT, 8 runs (101 atoms): 23 to 139 s each on one shared H100.", "searches for lower electronic states, and single points in r²SCAN, PBEsol and RPBE, in our DFT code, 7 runs (100 to 101 atoms): 33 to 97 s each on one H100.", "a search for paths on the learned potential PET-MAD-S 1.6, 4 runs (101 atoms): 1,687 to 2,461 s each on 4 vCPUs (AMD EPYC, Intel Xeon).", "r²SCAN relaxation of an element's crystal in our DFT code (2 atoms): 18 s on 8 vCPUs (AMD EPYC).", "PBEsol relaxation of an element's crystal in our DFT code (2 atoms): 12 s on 8 vCPUs (AMD EPYC).", "RPBE relaxation of an element's crystal in our DFT code (2 atoms): 13 s on 8 vCPUs (AMD EPYC).", "searches for lower electronic states, and single points in r²SCAN, PBEsol and RPBE, in our DFT code, 2 runs (100 atoms): 31 to 34 s each on one H200."]}